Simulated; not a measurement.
{"formula": "Ti4VPd", "space_group": "C2/m", "property": "orbital make-up of the electronic states", "method": {"name": "r²SCAN, with Löwdin's projections of the states", "program": "our DFT code", "known_error": "In our tests on 61 crystals, our DFT code and VASP agreed within 0.05 eV on a centre and 1 point on a share nine times in ten, but another choice of orbitals often changes a share by 10 to 60% of itself, and typically moves a centre by 0.1 eV, or by 0.3 for an early metal's d and 0.7 for a metal's p."}, "notes": ["Our DFT code projects the states on free atoms' orbitals, made orthogonal by Löwdin's method, and our own script averages over energy, so counts and shares are approximate.", "A shell's centre is the mean energy of the middle 80% of its filled states, over all its element's atoms, and its marks are the means around their 10% and 90% points. Its count includes its share of the bonds, so a formally empty shell has one too.", "Energies are from the Fermi level, and states are counted down to −12 eV, or −17 for Ti 3d and V 3d. A shell may have gaps between its marks, so its centre is a mean and needn't be a level. Weight in a distant band can pull a mark far out, and the centre too.", "Densities of states are of both spins, and are converged to about 5%, except beside narrow peaks and in dips. Those at the Fermi level are averaged over about 0.1 eV, so beside a steep edge they take in its tail.", "The rest of the states lies in shells that aren't named, such as most elements' outer s, or in no orbital, as between the atoms. Most metals' empty p shells aren't projected on, so their neighbours' counts and shares take in part of that weight.", "The remaining notes are on the crystal's structure and ground state.", "r²SCAN can give a metal moments that are too large, or that the real one lacks, and can choose the wrong order."], "structure": {"cell": {"a": 10.392, "b": 3.142, "c": 6.213, "beta": 107.44}, "sites": [["Ti", "4i", 0.335, 0, 0.1657], ["Ti", "4i", 0.3367, 0, 0.6699], ["V", "2a", 0, 0, 0], ["Pd", "2c", 0, 0, 0.5]], "relaxed_in": "r²SCAN", "starting_structure": "a calculated one from the Alexandria database"}, "values": {"filled_shells": {"Ti 3d": {"electrons_per_atom": 2.9, "centre_eV": -1.3, "lower_mark_eV": -3.4, "upper_mark_eV": -0.3}, "V 3d": {"electrons_per_atom": 3.9, "centre_eV": -1.66, "lower_mark_eV": -2.8, "upper_mark_eV": -0.7}, "Pd 4d": {"electrons_per_atom": 9.2, "centre_eV": -4.01, "lower_mark_eV": -4.6, "upper_mark_eV": -2.6}}, "states_at_the_fermi_level_per_eV_per_atom": 0.64, "mean_states_per_eV_per_atom_in_ranges_from_the_fermi_level": {"−1.5 to 0 eV": 1.21, "−0.3 to 0 eV": 0.9, "0 to 0.3 eV": 0.7, "0 to 1.5 eV": 1.17}, "shares_at_the_fermi_level_percent": {"Ti 3d": 69, "V 3d": 8, "Pd 4d": 4, "the rest": 19}, "states_at_the_fermi_level_per_eV_per_atom_of_its_element": {"Ti 3d": 0.66, "V 3d": 0.31, "Pd 4d": 0.16}}, "ground_state": {"method": "r²SCAN", "program": "our DFT code", "energy_above_hull_meV_per_atom": 0, "magnetic_order": "antiferromagnetic"}, "notes_on_the_results": {"notes": ["Within 1.5 eV of the Fermi level the density of states, per eV and atom and averaged over about 0.1 eV, is highest (1.82) at −0.70 eV. It stays above half of that from −2.08 to −0.18 eV, which reaches beyond those 1.5 eV. Within 1.5 eV of the Fermi level it is lowest (0.63) at +0.05 eV."]}, "run_times": {"this_property": ["Our DFT code, r²SCAN single point with density of states (12 atoms, 294 k-points, 1,716-point k-mesh for the density of states, spin-polarised): 8.0 min on 16 vCPUs (AMD EPYC)."]}}